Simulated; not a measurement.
{"formula": "Ba2Fe6O11", "space_group": "Pnnm", "property": "effective masses", "method": {"name": "r²SCAN+U without spin–orbit coupling or phonons, as the bare bands' conductivity masses, averaged over each edge's carriers at 300 K", "program": "The DFT code and BoltzTraP2 26.3.1"}, "notes": ["A carrier's mass is the harmonic mean over directions.", "The distance to the next band is the least at one k-point, among the states within 0.1 eV of the edge.", "The moments are held in their order, which a real crystal may have lost at 300 K. Another order, even of nearly the same energy, can halve or double a heavy mass.", "Values are capped at 50 mₑ. A heavier mass is only rough, and the interpolation's noise can make it far too light.", "These masses can depend strongly on the U, and with the same U two codes differed by a quarter in one of our tests. Real carriers in such a crystal may hop as small polarons, which are left out.", "Coordinates of k are in the reciprocal axes of the conventional cell.", "The remaining notes are on the crystal's structure and ground state.", "In our tests on oxides, the gap in r²SCAN with a U missed measured ones by 0.5 eV on average, and was about as often too wide as too narrow.", "r²SCAN+U can choose the wrong magnetic order, or give one to a crystal that really has none."], "caution": "Some of these results are doubtful; see the notes after them.", "structure": {"cell": {"a": 5.193, "b": 23.08, "c": 8.928}, "sites": [["Ba", "4g", -0.0318, 0.1541, 0], ["Ba", "4g", 0.3891, 0.3598, 0], ["Fe", "2a", 0, 0, 0], ["Fe", "2c", 0, 0.5, 0], ["Fe", "4e", 0, 0, 0.3317], ["Fe", "8h", 0.0082, 0.5735, 0.3222], ["Fe", "8h", 0.1145, 0.7142, 0.2062], ["O", "4g", 0.0621, 0.7038, 0], ["O", "4g", 0.3232, 0.9454, 0], ["O", "4g", 0.33, 0.545, 0], ["O", "8h", 0.0115, 0.3463, 0.3202], ["O", "8h", 0.0291, 0.2144, 0.2621], ["O", "8h", 0.1457, 0.0504, 0.1632], ["O", "8h", 0.1797, 0.4513, 0.1579]], "relaxed_in": "r²SCAN+U (U = 2.5 eV on Fe)", "starting_structure": "a measured one from the Crystallography Open Database"}, "values": {"electron_mass_mₑ": "over 50", "electron_masses_by_direction_mₑ": {"along a": 22, "along c": "over 50", "along b": "over 50"}, "electron_density_of_states_mass_mₑ": 13, "effective_density_of_conduction_states_at_300_K_per_cm3": 1.1e+21, "conduction_bottom_at": "zone-boundary point k = (0.5, 0, 0.5)", "distance_to_the_next_conduction_band_of_its_spin_eV": 0.0, "hole_mass_mₑ": "over 50", "hole_masses_by_direction_mₑ": {"along a": 19, "along c": "over 50", "along b": "over 50"}, "hole_density_of_states_mass_mₑ": 13, "effective_density_of_valence_states_at_300_K_per_cm3": 1.1e+21, "valence_top_at": "near k = (0.29, 0.22, 0)", "distance_to_the_next_valence_band_of_its_spin_eV": 0.02}, "ground_state": {"method": "r²SCAN+U", "program": "dft", "energy_above_hull_meV_per_atom": 10, "magnetic_order": "antiferromagnetic"}, "notes_on_the_results": {"notes": ["Electrons, whose edge lies at the zone-boundary point k = (0.5, 0, 0.5): 21.6 mₑ along a, 240 along c and over 100000 along b, with a harmonic mean of 60. Their density-of-states mass, with all bands and valleys, is 12.5 mₑ. At the edge's own wavevector, the next band of its spin lies 0.05 eV higher. Among the states within 0.1 eV of the edge, that vertical distance falls to zero.", "The valence band comes within 0.02 eV of its top at the zone-boundary point k = (0.5, 0, 0.5) too.", "Holes, whose edge lies at a point near k = (0.29, 0.22, 0): 19.2 mₑ along a, 150 along c and over 95000 along b, with a harmonic mean of 51. Their band comes within 0.02 eV of that edge at the zone-boundary point k = (0.5, 0, 0.5), where the gap counts as direct. Their density-of-states mass, with all bands and valleys, is 12.7 mₑ. At the edge's own wavevector, the next band of its spin lies 0.14 eV lower. Among the states within 0.1 eV of the edge, that vertical distance falls to about 0.02 eV.", "The remaining notes are on the crystal's structure and ground state.", "The crystal's relaxation moved far from the starting structure.", "A non-collinear magnetic order, of which none was calculated, is likely to be lower.", "In its magnetic order, a distortion shifts atoms by up to 0.03 Å, which is averaged out in the structure that is given."], "on_the_method": {"known_error": "We have no test on magnets or on bands as narrow as its electrons' and holes', whose masses depend strongly on the functional and the U, and whose real carriers often hop as small polarons."}}, "run_times": {"this_property": ["r²SCAN+U single point with band energies, 7 runs (76 atoms, 48 k-points, spin-polarised): from 1.8 min (bands at 1 k-point) to 24 min (bands at 160 k-points) on 16 vCPUs, summing to 87 min.", "BoltzTraP2, band interpolation and Boltzmann transport (76 atoms, 26 bands, 109 irreducible k-points): 4 s on 4 vCPUs (Intel Xeon).", "Together these used 23 vCPU-hours."]}}